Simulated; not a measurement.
{"formula": "ScWCr", "space_group": "Imma", "property": "plasma frequency and Fermi velocity", "method": {"name": "r²SCAN", "program": "The DFT code and BoltzTraP2 26.3.1", "known_error": "In our tests on 28 metals, its plasma frequencies missed the measured ones by 13% in the median and were mostly too high, most of all in the magnets Fe and FeSn, at 1.7 and 2.6 times the measured."}, "notes": ["BoltzTraP2 interpolated the bands from 441 irreducible k-points. The sums over the Fermi surface are at 300 K, without spin–orbit coupling. The plasma frequency is Drude's, unscreened. All electrons are taken to have one mean free path λ, which isn't calculated. Correlations that make electrons heavier are left out.", "These are the figures of the magnetic order that is given, and can change much with that order.", "The remaining notes are on the crystal's structure and ground state.", "r²SCAN puts the magnetic metals Cr, Fe and Co too low in energy beside many of their compounds, so one that has been made can seem unstable, most of all where that element is among its competing phases.", "r²SCAN can give a metal moments that are too large, or that the real one lacks, and can choose the wrong order.", "r²SCAN's large moments on Cr made several metals' volumes over 5% too large in our tests."], "structure": {"cell": {"a": 5.3, "b": 5.217, "c": 7.541}, "sites": [["Sc", "4e", 0, 0.25, 0.627], ["W", "4a", 0, 0, 0], ["Cr", "4c", 0.25, 0.25, 0.25]], "relaxed_in": "r²SCAN", "starting_structure": "a calculated one from the Alexandria database"}, "values": {"plasma_frequency_eV": 3.0, "rms_fermi_velocity_1e5_m_per_s": 2.48, "resistivity_times_mean_free_path_1e-16_ohm_m2": 14.8, "lowest_plasma_frequency_eV": 1.71, "highest_plasma_frequency_eV": 4.14, "resistivity_times_mean_free_path_along_best_axis_1e-16_ohm_m2": 8.65, "resistivity_times_mean_free_path_along_worst_axis_1e-16_ohm_m2": 43.6}, "ground_state": {"method": "r²SCAN", "program": "dft", "energy_above_hull_meV_per_atom": 185, "magnetic_order": "antiferromagnetic"}, "notes_on_the_results": {"notes": ["The plasma frequency is 4.14 eV along b, 2.64 along c and 1.71 along a, with a root mean square of 3.00. On their own k-mesh, these sums have 0.97 states per eV and atom at the Fermi level.", "The resistivity times λ is 8.65 × 10⁻¹⁶ Ω m² along b, 15.5 along c and 43.6 along a, with a harmonic mean of 14.8."]}, "run_times": {"this_property": ["r²SCAN single point with band energies, 5 runs (12 atoms, 512 k-points, spin-polarised): from 47 s to 1.8 min (both of those: bands at 320 k-points) on 16 vCPUs, summing to 5.8 min.", "BoltzTraP2, band interpolation and Boltzmann transport, 3 runs (12 atoms, 22 bands): from 5 s (72 irreducible k-points) to 7 s (441 irreducible k-points) on 4 vCPUs (AMD EPYC), summing to 18 s.", "Together these used 94 vCPU-minutes."]}}